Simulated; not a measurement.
{"formula": "CrTaO4", "space_group": "P2_1/c", "property": "magnetic ground state among collinear orders", "method": {"name": "r²SCAN+U (U = 1 eV on Cr)", "program": "dft", "known_error": "On oxides and halides with a U in our tests, it told rightly whether a magnet has a net moment or is an antiferromagnet in 158 of 184, missed measured ordered moments by 0.3 μB on average, and gave an order to 10 of 11 that really have none. Its competing phases and elements may have used any of our builds. Put on one zero, their energies agreed within 0.13 meV per atom in nine of ten, but about one magnetic run in fifty ended in another state."}, "notes": ["The moments are spins alone, and a site's is that within a sphere whose radius is about 0.4 of its atom's shortest bond.", "The values with spin–orbit coupling rest on a further run, with no atom moved and the spins started along c. All the others leave it out.", "In our tests on oxides, the gap in r²SCAN with a U missed measured ones by 0.5 eV on average, and was about as often too wide as too narrow."], "caution": "Some of these results are doubtful; see the notes after them.", "structure": {"cell": {"a": 5.535, "b": 4.677, "c": 5.561, "beta": 114.28}, "sites": [["Cr", "2a", 0, 0, 0], ["Ta", "2d", 0.5, 0, 0.5], ["O", "4e", 0.1574, 0.1951, 0.3551], ["O", "4e", 0.3509, 0.6952, 0.6539]], "relaxed_in": "r²SCAN+U (U = 1 eV on Cr)", "starting_structure": "a calculated one from the Alexandria database"}, "values": {"magnetic_order": "antiferromagnetic", "kind_of_order_is_decided_in_this_method": true, "net_moment_μB_per_formula_unit": 0.0, "site_moments_μB": {"Cr": [2.46, -2.46]}, "with_spin_orbit": {"sizes_of_spin_moments_μB": {"Cr": 2.46}}, "without_it_on_the_same_k_points": {"sizes_of_spin_moments_μB": {"Cr": 2.46}}, "list_of_orders": [{"order": "the ground state's order (spins opposed in none of the Cr–Cr pairs at 3.63 Å, none at 4.68 Å, all at 5.53 Å and none at 5.56 Å)", "energy_meV_per_magnetic_atom": -3.2}, {"order": "parallel spins", "energy_meV_per_magnetic_atom": 0}, {"order": "spins opposed in half of the Cr–Cr pairs at 3.63 Å, none at 4.68 Å, all at 5.53 Å and all at 5.56 Å", "energy_meV_per_magnetic_atom": 2.2}, {"order": "spins opposed in half of the Cr–Cr pairs at 3.63 Å, all at 4.68 Å, none at 5.53 Å and all at 5.56 Å", "energy_meV_per_magnetic_atom": 2.2}, {"order": "spins opposed in all of the Cr–Cr pairs at 3.63 Å, none at 4.68 Å, all at 5.53 Å and none at 5.56 Å", "energy_meV_per_magnetic_atom": 6.8}]}, "ground_state": {"method": "r²SCAN+U", "program": "dft", "energy_above_hull_meV_per_atom": 13}, "notes_on_the_results": {"notes": ["By their coarse meshes of k-points, the list's energies can be several meV off.", "The crystal lies 13 meV per atom above another structure of this formula, one from the Materials Project in space group I4_1md.", "Spins are parallel out to 4.68 Å, and opposed in all of the Cr–Cr pairs at 5.53 Å and in none at 5.56 Å. The spins form alternating (100) layers, 5.0 Å apart.", "This is the lowest state found from 11 collinear starts. The list's distances and energies, per Cr, are from rougher runs with fewer k-points, on the structure relaxed from parallel spins. With the full k-points, and relaxed only where that promised a gain, this state lies 3.2 meV per Cr below parallel spins. Relaxing this order promised next to no gain, so its structure is the one to which the parallel start relaxed. The list leaves out further states, from +2.6 up."]}}